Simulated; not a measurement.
{"formula": "NbSe5", "space_group": "Cmcm", "property": "relaxed structure and formation energy", "method": {"name": "r²SCAN+rVV10", "program": "dft", "known_error": "On layered crystals in our tests, it missed measured formation enthalpies by 0.08 eV per atom and volumes by 1.9% on average. Its competing phases and elements may have used any of our builds. Put on one zero, their energies agreed within 0.13 meV per atom in nine of ten, but about one magnetic run in fifty ended in another state."}, "notes": ["A learned potential took the relaxation's first steps, and DFT finished it. No distortion of lower symmetry was looked for, except any that an order of spins or orbitals brings, so the crystal may be unstable against one.", "The hull is built from a list of measured and predicted phases of these elements, in the same method. Most of those were relaxed by a learned potential and then loosely by DFT, which in a few left the potential's cell as it was.", "In our tests the cohesive energies of 22 transition metals missed by 0.4 eV per atom on average, and a compound carries its elements' errors in proportion.", "The states at the Fermi level are averaged over about 0.1 eV.", "A label such as Se1 counts that element's sites, in the structure's order.", "The formation energy is relative to bcc Nb and trigonal Se.", "Our list of phases has no other structure of this formula, so none was compared."], "structure": {"cell": {"a": 3.522, "b": 13.609, "c": 12.481}, "sites": [["Nb", "4c", 0, 0.1965, 0.25], ["Se", "4c", 0, 0.8393, 0.25], ["Se", "8f", 0, 0.2901, 0.063], ["Se", "8f", 0, 0.4255, 0.6572]], "relaxed_in": "r²SCAN+rVV10", "before_relaxation": {"source": "a calculated one from the Alexandria database", "space_group": "Cmcm", "cell": {"a": 3.538, "b": 14.626, "c": 12.649}, "sites": [["Nb", "4c", 0, 0.2008, 0.25], ["Se", "4c", 0, 0.835, 0.25], ["Se", "8f", 0, 0.2879, 0.0636], ["Se", "8f", 0, 0.4135, 0.6574]]}}, "values": {"formation_energy_eV_per_atom": -0.479, "energy_above_hull_meV_per_atom": 61, "cohesive_energy_eV_per_atom": 3.86, "band_gap_eV": 0.0, "states_at_fermi_level_per_eV_per_atom": 0.24, "unenhanced_sommerfeld_coefficient_mJ_per_K2_per_mol_of_atoms": 0.57, "density_g_per_cm3": 5.42, "volume_Å3_per_atom": 24.93, "magnetic_order": "none", "dimensions_of_bonding": 2, "is_polar": false, "nearest_neighbours_Å": {"Se–Se": 2.32, "Nb–Se": 2.62}, "neighbours": {"Nb": "8 Se (2 at 2.62, 2 at 2.66 and 4 at 2.68 Å)", "Se1": "2 Nb at 2.62 Å (84° apart) and 4 Se at 3.00 Å", "Se2": "4 Se (2 at 2.60 and 2 at 3.00 Å) and 1 Nb at 2.66 Å", "Se3": "1 Se at 2.32 Å and 2 Nb at 2.68 Å"}, "shortest_distances_of_other_pairs_Å": {"Nb–Nb": 3.52}, "lowest_mixture_of_other_formulas": [{"formula": "Nb2Se9", "space_group": "P-1", "share_of_atoms": 0.917, "formation_energy_eV_per_atom": -0.589, "structure_is_from": "the Materials Project"}, {"formula": "Se", "share_of_atoms": 0.083}], "energy_above_that_mixture_meV_per_atom": 61}, "notes_on_the_results": {"notes": ["Through its 8 Se, Nb shares faces with 2 Nb.", "The strongest bonds, judged by their lengths, form layers, and the shortest contact between those is Se–Se at 3.83 Å.", "No lower state came from starting with parallel or opposed spins. The first, coarse run had moments, which died in the relaxation.", "Its electrons could fill whole bands, but these overlap the next by at least 1.44 eV."]}, "run_times": {"relaxation_and_ground_state": ["The learned potential PET-MAD, first guess at the structure, which DFT may not use (12 atoms): 13 s on 4 vCPUs (AMD EPYC).", "r²SCAN+rVV10 single point, 3 runs (12 atoms): from 15 s (144 k-points, light settings) to 26 s (40 k-points, spin-polarised) on 4 vCPUs (AMD EPYC), summing to 59 s.", "r²SCAN+rVV10 single point, 8 runs (spin-polarised, light settings): from 7 s (12 atoms, 144 k-points) to 26 s (24 atoms, 80 k-points) on 16 vCPUs, summing to 2.1 min.", "r²SCAN+rVV10 relaxation, 3 runs (12 atoms): from 24 s (324 k-points, 7 steps) to 47 s (180 k-points, spin-polarised, 9 steps) on 16 vCPUs (AMD EPYC), summing to 1.9 min.", "r²SCAN+rVV10 single point with band energies (12 atoms, 180 k-points, bands at 153 k-points): 19 s on 16 vCPUs (AMD EPYC).", "Together these used 74 vCPU-minutes."]}}